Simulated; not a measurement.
{"formula": "MnSiON", "space_group": "Pca2_1", "property": "Bader charges", "method": {"name": "r²SCAN, with Bader's analysis of the density", "program": "our DFT code", "known_error": "In our tests on over 100 crystals, our DFT code's and VASP's mean charges of an element differed by 0.01 e in the median, and by about 0.3 e at most, in perchlorates, where our DFT code's match a calculation with all the electrons."}, "notes": ["A Bader charge is not an oxidation state: in a salt it's usually smaller, and in an alloy it also counts how the atoms share the space.", "Our own script averages the atoms' charges, and gives any maximum of the density on a bond between two like atoms of a non-metal or metalloid to those atoms.", "Electrons between the atoms, as in an electride, count as an atom's unless the density has a maximum there.", "The remaining notes are on the crystal's structure and ground state.", "r²SCAN can give a metal moments that are too large, or that the real one lacks, and can choose the wrong order."], "caution": "The crystal's structure or ground state is in some doubt; see the notes after the results.", "structure": {"cell": {"a": 6.37, "b": 6.754, "c": 4.165}, "sites": [["Mn", "4a", 0.109, 0.1138, 0], ["Si", "4a", 0.0922, 0.6476, 0.0721], ["O", "4a", 0.0731, 0.4306, 0.876], ["N", "4a", 0.0645, 0.1445, 0.4826]], "relaxed_in": "r²SCAN", "starting_structure": "a calculated one from the Open Quantum Materials Database"}, "values": {"mean_charges_e": {"Mn": 1.43, "Si": 2.14, "O": -1.67, "N": -1.9}, "mean_basin_volumes_Å3": {"Mn": 9.8, "Si": 9.4, "O": 12.4, "N": 13.2}}, "ground_state": {"method": "r²SCAN", "program": "our DFT code", "energy_above_hull_meV_per_atom": 548, "magnetic_order": "antiferromagnetic"}, "notes_on_the_results": {"notes": ["The remaining notes are on the crystal's structure and ground state.", "Started from a learned potential's guess instead, DFT relaxes the crystal into another form, with space group Pca2_1 and 13.12 Å³ per atom, which is 50 meV per atom lower, and which the energy above the hull doesn't count.", "The ground state's bands, in r²SCAN, touch or overlap only slightly, and that functional can close a real gap."]}, "run_times": {"this_property": ["Our DFT code, r²SCAN single point with Bader charges (32 atoms, 252 k-points, spin-polarised): 76 s on 16 vCPUs (AMD EPYC)."]}}